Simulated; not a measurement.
{"subject": "Diffusion of one Cu adatom at an A step (with a square microfacet), with Al in every second site of its edge, of Cu(111)", "series": ["Cu adatoms at an A step (with a square microfacet) of Cu(111), with a solute in its edge, in which the solute changes"], "substrate": "The cell has Al₂Cu₇₈ and one adatom, in 10.07 × 10.38 Å at 90°, and is 23.7 Å high. It was cut from the fcc crystal (a = 3.561 Å in r²SCAN+rVV10), with close-packed rows along x, and its lowest 40 atoms are held. The slab is the vicinal (3 2 2) face, whose straight steps have no kinks and lie only four or five rows apart. The added element's arrangement is a chosen model, and wasn't compared with others, such as mixed, clustered or misfitted ones. The clean slab was relaxed in each semilocal method, also from one random shake, which found nothing lower by over 0.02 eV. No other reconstruction was tried, whatever the real face does.", "method": {"r²SCAN+rVV10": "Plane-wave PAW in the DFT code, with a cutoff of 450 eV (the middle of a smooth one), 3 × 3 k-points centred on Γ, Gaussian smearing of 0.15 eV extrapolated to zero, and a dipole correction. Sites and saddles were run without spin, unless a test of each found a lower magnetic state. Each site and saddle is converged to 0.03 eV/Å on DFT's own forces, and each saddle's DFT curvature along its path is negative or nearly zero, unless a doubt says otherwise. Forces had an SCF tolerance of 1e-6 eV an atom, which is looser than the default. Each energy had the default, and the program's search for lower electronic states.", "PBEsol": "Converged in the same way at its own lattice constant (+0.1%), with a cutoff of 420 eV. Its points began at r²SCAN+rVV10's, and it had no search of its own for other sites or paths.", "RPBE": "Converged in the same way at its own lattice constant (+3.2%), with a cutoff of 420 eV. Its points began at r²SCAN+rVV10's, and it had no search of its own for other sites or paths.", "search": "The learned potential PET-MAD-S v1.6.0 and then PET-OMAD-S v1.0.0, corrected to this case's 36 r²SCAN+rVV10 points, proposed the structures. From 25 unlike places it found 7 sites and traced 7 paths between sites, and 6 exchanges with one surface atom, of which DFT followed the lowest if it came within about 0.6 eV of the hops. Every energy here is DFT's, but which sites a saddle joins, and the stability of each point in other directions, rest on that corrected potential.", "left_out": "The energies have no zero-point or thermal part, and no spin–orbit coupling. The cell is neutral, and the surface has no defects but those named."}, "known_errors": ["Against 5 measured barriers along steps, r²SCAN+rVV10's median error is 35% (0.27 eV), and against 10 measured Ehrlich–Schwoebel barriers it is 0.15 eV (120% of their mean size), with 0.68 eV the worst. PBEsol's are 39% and 136%, and RPBE's 30% and 98%. Always guessing the median measured value would err by 18% and 0.05 eV (44%), so both miss our marks. It was noticed afterwards that one measured descent probably counts from a trap at the step's brink. Counted so, r²SCAN+rVV10's median error falls to 0.10 eV (85%), which still misses. Real steps have kinks, at which descent can be easier. On flat faces, mostly of metals, r²SCAN+rVV10's barriers have a median error of 26% against 87 measurements, which misses our mark of 20%.", "Against 26 measured adsorption energies of metal atoms, nearly all on metals, r²SCAN+rVV10's median error is 26% (0.53 eV; always guessing the measured median gives 15%), and it binds too strongly in 21. That misses our mark of 10%.", "A harder search from other starts, begun on another potential, was made for 7 random cases of this sort (1 slower one had not ended, and may do worse). It changed none of 27 barriers by over 0.03 eV, and 1 more had a value in only one of the searches. Rearranged structures are only met by chance, and it met one over 0.1 eV below the usual search's lowest in none of those cases.", "In 4 random cases at steps, one more layer with a finer k-mesh and more vacuum changed barriers by a mean of 0.02 eV (4% of their mean size) and at most 0.05 eV, and adsorption energies by a mean of 0.01 eV (1% or less of their mean size) and at most 0.01 eV. It changed one case's Ehrlich–Schwoebel barriers by more, from +0.09 to -0.06 eV by a hop, and from -0.07 to -0.16 by exchange. Wider terraces weren't tried. "], "meanings": "An adsorption energy is from the clean slab and the free atom, and is negative where the atom binds. The terrace's hop runs along the step, between the first and second rows behind the edge's own. A barrier for descending counts from the lowest site at the brink, or from the terrace's if the brink has none. An Ehrlich–Schwoebel barrier is the descent's saddle less that of the terrace's hop. In an exchange the adatom takes the place of an atom of the edge, and pushes it out to the step's foot. Exchange on the terrace and along the foot isn't covered, though on some (100) faces it is the terrace's easier move.", "energies_eV": {"barrier for hopping on the terrace": {"r²SCAN+rVV10": 0.061, "PBEsol": 0.056, "RPBE": 0.051}, "barrier for hopping along the step's foot": {"r²SCAN+rVV10": 0.391, "PBEsol": 0.387, "RPBE": 0.369}, "barrier for descending by a hop": {"r²SCAN+rVV10": 0.455, "PBEsol": 0.442, "RPBE": 0.224}, "Ehrlich–Schwoebel barrier, by a hop": {"r²SCAN+rVV10": 0.373, "PBEsol": 0.333, "RPBE": 0.133}, "barrier for descending by exchange": {"r²SCAN+rVV10": 0.262, "PBEsol": 0.269, "RPBE": 0.242}, "Ehrlich–Schwoebel barrier, by exchange": {"r²SCAN+rVV10": 0.181, "PBEsol": 0.16, "RPBE": 0.151}, "energy at the step's foot, from the terrace": {"r²SCAN+rVV10": -0.765, "PBEsol": -0.771, "RPBE": -0.623}, "adsorption energy at the step's foot": {"r²SCAN+rVV10": -3.914, "PBEsol": -3.853, "RPBE": -2.916}}, "agreement_between_methods": ["The barrier for hopping along the step's foot spans 0.022 eV among these 3 methods, or 6% of their mean size.", "The adsorption energy at the step's foot spans 0.998 eV among these 3 methods, or 28% of their mean size.", "Of descent by a hop and descent by exchange, descent by exchange is lower in r²SCAN+rVV10 and PBEsol, while the two lie within 0.02 eV in RPBE.", "They agree on the sign of each energy that more than one of them gives."], "rates_per_second": {"about": "At 25, 100, 250 and 400 °C, for crossing one copy of that saddle from the site that its barrier counts from, by transition-state theory with no tunnelling or recrossing. Every method takes r²SCAN+rVV10's prefactors, which treat the adatom alone, on a held slab, as a quantum harmonic oscillator. The prefactors haven't been checked against measurements, and an error of 0.1 eV in a barrier changes a rate 49-fold at 25 °C and 5.6-fold at 400 °C.", "hopping on the terrace": {"prefactor": "2.0e12, 2.0e12, 2.0e12, 2.0e12 (from vibrations of 2.5, 2.9 and 5.8 THz at the site, and 3.6 and 5.9 THz across the saddle)", "note": "The barrier is under 3 kT from 25 °C in r²SCAN+rVV10, PBEsol and RPBE. The motion is then no longer by separate hops, and the rate is only a scale.", "r²SCAN+rVV10": "1.8e11, 3.0e11, 5.1e11, 6.9e11", "PBEsol": "2.2e11, 3.5e11, 5.7e11, 7.6e11", "RPBE": "2.7e11, 4.1e11, 6.4e11, 8.2e11", "fastest_over_slowest": "1.5, 1.4, 1.2, 1.2"}, "hopping along the step's foot": {"prefactor": "4.0e12, 3.9e12, 3.9e12, 3.9e12 (from vibrations of 3.5, 4.3 and 5.1 THz at the site, and 3.4 and 5.7 THz across the saddle)", "r²SCAN+rVV10": "9.8e5, 2.1e7, 6.7e8, 4.6e9", "PBEsol": "1.1e6, 2.3e7, 7.4e8, 5.0e9", "RPBE": "2.3e6, 4.1e7, 1.1e9, 6.8e9", "fastest_over_slowest": "2.4, 2, 1.6, 1.5"}, "descending by a hop": {"prefactor": "2.3e12, 2.3e12, 2.3e12, 2.3e12 (from vibrations of 2.4, 3.0 and 5.8 THz at the site, and 3.3 and 5.5 THz across the saddle)", "r²SCAN+rVV10": "4.8e4, 1.7e6, 9.7e7, 9.1e8", "PBEsol": "7.9e4, 2.5e6, 1.3e8, 1.1e9", "RPBE": "3.8e8, 2.2e9, 1.6e10, 4.9e10", "fastest_over_slowest": "8.0e3, 1.3e3, 1.7e2, 54"}, "descending by exchange": {"prefactor": "2.0e12, 2.0e12, 2.0e12, 2.0e12 (assumed to be that for hopping on the terrace, so these rates may be tenfold off or more)", "r²SCAN+rVV10": "7.4e7, 5.7e8, 5.9e9, 2.2e10", "PBEsol": "5.6e7, 4.6e8, 5.1e9, 1.9e10", "RPBE": "1.6e8, 1.1e9, 9.3e9, 3.1e10", "fastest_over_slowest": "2.9, 2.3, 1.8, 1.6"}}, "sites_and_saddles_in_r²SCAN+rVV10": {"terrace site": {"nearest_neighbours_A": "2 Cu at 2.34, 1 Cu at 2.36", "distance_beyond_the_edge's_row_A": -3.65, "height_over_the_edge's_row_A": 1.86, "most_displaced_atom_of_the_slab": "Cu, by 0.04 Å", "adatom's_Bader_charge_e": 0.06, "adatom's_Hirshfeld_moment_muB": 0.0, "change_in_the_work_function_eV": -0.35, "atoms_around_the_adatom_A": "Cu 0.00 0.00 0.00; Cu 1.28 0.27 -1.93; Cu -1.30 0.27 -1.93; Cu -0.01 -1.87 -1.45; Cu -0.01 2.37 -2.27; Cu 2.50 -1.84 -1.43; Cu -2.52 -1.84 -1.44; Cu -0.01 0.56 -4.06; Cu 1.25 -1.59 -3.61; Cu -1.27 -1.59 -3.61; Cu 2.52 2.38 -2.31; Cu -2.54 2.38 -2.31"}, "saddle on the terrace": {"energy_over_the_terrace_site_eV": 0.061, "nearest_neighbours_A": "2 Cu at 2.29, 1 Cu at 2.65", "distance_beyond_the_edge's_row_A": -3.18, "height_over_the_edge's_row_A": 1.85, "most_displaced_atom_of_the_slab": "Cu, by 0.12 Å", "adatom's_Bader_charge_e": 0.06, "adatom's_Hirshfeld_moment_muB": 0.0, "change_in_the_work_function_eV": -0.35, "adatom's_rough_share_of_the_motion_along_the_path": 0.97, "atoms_around_the_adatom_A": "Cu 0.00 0.00 0.00; Cu -0.62 0.76 -2.07; Cu 0.73 -1.48 -1.59; Cu -1.78 -1.34 -1.45; Cu 1.89 0.71 -1.90; Al -0.56 -3.54 -1.10; Cu -3.11 0.74 -1.98; Cu 0.67 2.84 -2.39; Cu 3.22 -1.40 -1.54; Cu -0.57 -1.13 -3.71; Cu -1.86 2.86 -2.40"}, "site at the brink": {"energy_over_the_terrace_site_eV": -0.02, "nearest_neighbours_A": "1 Cu at 2.31, 2 Cu at 2.36", "distance_beyond_the_edge's_row_A": -1.24, "height_over_the_edge's_row_A": 1.83, "most_displaced_atom_of_the_slab": "Cu, by 0.12 Å", "adatom's_Bader_charge_e": 0.03, "adatom's_Hirshfeld_moment_muB": 0.0, "change_in_the_work_function_eV": -0.35, "atoms_around_the_adatom_A": "Cu 0.00 0.00 0.00; Cu 0.00 -1.69 -1.57; Cu 1.27 0.54 -1.91; Cu -1.28 0.54 -1.91; Al 2.50 -1.58 -1.44; Al -2.51 -1.58 -1.44; Cu 0.00 2.63 -2.33; Cu 1.26 -1.38 -3.65; Cu -1.26 -1.38 -3.65; Cu 0.00 0.78 -4.05"}, "saddle of the descent by a hop": {"energy_over_the_terrace_site_eV": 0.435, "nearest_neighbours_A": "1 Cu at 2.30, 1 Al at 2.34", "distance_beyond_the_edge's_row_A": 1.0, "height_over_the_edge's_row_A": 1.73, "most_displaced_atom_of_the_slab": "Al, by 0.06 Å", "adatom's_Bader_charge_e": -0.36, "adatom's_Hirshfeld_moment_muB": 0.0, "change_in_the_work_function_eV": -0.38, "adatom's_rough_share_of_the_motion_along_the_path": 0.96, "atoms_around_the_adatom_A": "Cu 0.00 0.00 0.00; Cu -1.15 0.64 -1.88; Al 1.43 0.57 -1.77; Cu 0.16 2.75 -2.26; Cu -1.10 -1.29 -3.47; Cu 1.42 -1.30 -3.49; Cu 0.16 0.85 -3.98; Al -3.61 0.62 -1.80"}, "saddle of the descent by exchange": {"energy_over_the_terrace_site_eV": 0.242, "nearest_neighbours_A": "1 Cu at 2.28, 1 Cu at 2.35, 1 Cu at 2.40, 1 Al at 2.59", "distance_beyond_the_edge's_row_A": -0.66, "height_over_the_edge's_row_A": 1.31, "most_displaced_atom_of_the_slab": "Cu, by 1.16 Å, with its neighbours 1 Cu at 2.24, 1 Cu at 2.28, 1 Al at 2.40, 1 Cu at 2.63 Å", "adatom's_Bader_charge_e": -0.21, "adatom's_Hirshfeld_moment_muB": 0.0, "change_in_the_work_function_eV": -0.12, "adatom's_rough_share_of_the_motion_along_the_path": 0.28, "atoms_around_the_adatom_A": "Cu 0.00 0.00 0.00; Cu -0.52 -1.97 -1.03; Cu 1.18 1.29 -1.56; Cu -1.36 1.26 -1.52; Al 2.21 -0.90 -0.99; Al -2.63 -0.84 -0.95; Cu 1.13 -0.71 -3.23; Cu -1.33 -0.71 -3.20; Cu -0.08 3.34 -1.96; Cu -0.09 1.45 -3.66; Cu 3.66 1.20 -1.51; Cu 0.00 -2.94 -2.98"}, "site at the step's foot": {"energy_over_the_terrace_site_eV": -0.765, "nearest_neighbours_A": "2 Cu at 2.39, 1 Cu at 2.46, 1 Al at 2.47, 1 Cu at 2.47", "distance_beyond_the_edge's_row_A": 2.17, "height_over_the_edge's_row_A": -0.06, "most_displaced_atom_of_the_slab": "Cu, by 0.07 Å", "adatom's_Bader_charge_e": -0.24, "adatom's_Hirshfeld_moment_muB": 0.0, "change_in_the_work_function_eV": -0.06, "atoms_around_the_adatom_A": "Cu 0.00 0.00 0.00; Cu 1.28 0.20 -2.00; Cu -1.32 0.20 -1.99; Cu 1.24 2.09 -0.33; Al -1.30 2.09 -0.23; Cu -0.02 -1.92 -1.55; Cu -0.03 2.36 -2.47; Cu 2.49 -1.92 -1.56; Cu -2.54 -1.93 -1.56; Cu -0.02 0.54 -4.16"}, "saddle along the step's foot": {"energy_over_the_terrace_site_eV": -0.374, "nearest_neighbours_A": "1 Cu at 2.27, 1 Cu at 2.47, 1 Cu at 2.51, 1 Cu at 2.52", "distance_beyond_the_edge's_row_A": 2.58, "height_over_the_edge's_row_A": -0.08, "most_displaced_atom_of_the_slab": "Cu, by 0.18 Å", "adatom's_Bader_charge_e": 0.05, "adatom's_Hirshfeld_moment_muB": 0.0, "change_in_the_work_function_eV": -0.11, "adatom's_rough_share_of_the_motion_along_the_path": 0.91, "atoms_around_the_adatom_A": "Cu 0.00 0.00 0.00; Cu -0.01 0.63 -2.18; Cu -0.01 2.44 -0.41; Cu 1.24 -1.51 -1.58; Cu -1.25 -1.51 -1.57; Cu 2.51 0.60 -1.98; Cu -2.52 0.60 -1.98; Al 2.50 2.48 -0.31; Al -2.51 2.48 -0.32; Cu 0.00 -3.64 -1.21; Cu 1.26 2.76 -2.53; Cu -1.27 2.76 -2.53; Cu -0.01 -1.21 -3.80"}}, "clean_surface": {"work_function_eV": {"r²SCAN+rVV10": 4.79, "PBEsol": 4.76, "RPBE": 4.49}}, "free_atom": {"moment_muB": {"r²SCAN+rVV10": 1.0, "PBEsol": 1.0, "RPBE": 1.0}}, "run_times": ["r²SCAN+rVV10 relaxation of a bulk metal in the DFT code (1 atoms): 8 s on 8 vCPUs (AMD EPYC).", "r²SCAN+rVV10 relaxation of a clean slab (80 atoms): 447 s on 16 vCPUs (AMD EPYC).", "search for sites and paths on the learned potential PET-MAD-S v1.6.0 (81 atoms): 431 s on 8 vCPUs (AMD EPYC).", "r²SCAN+rVV10 single points that steer the search in the DFT code, 6 runs (81 atoms): 95 to 189 s each on 16 vCPUs (AMD EPYC).", "search for sites and paths on the learned potential PET-OMAD-S v1.0.0, corrected to the DFT points so far, 4 runs (81 atoms): 216 to 699 s each on 8 vCPUs (AMD EPYC).", "r²SCAN+rVV10 points that settle a minimum, and its search for lower states, in the DFT code, 3 runs (81 atoms): 690 to 950 s each on 16 vCPUs (AMD EPYC).", "r²SCAN+rVV10 points that settle a saddle, and its search for lower states, in the DFT code, 6 runs (81 atoms): 687 to 1,143 s each on 16 vCPUs (AMD EPYC).", "r²SCAN+rVV10 single point of a clean slab, with the search for lower states, in the DFT code (80 atoms): 638 s on 16 vCPUs (AMD EPYC).", "r²SCAN+rVV10 states of a free atom in the DFT code (1 atoms): 31 s on 8 vCPUs (AMD EPYC).", "r²SCAN+rVV10 single points for the adatom's vibrations in the DFT code, 6 runs (81 atoms): 267 to 319 s each on 16 vCPUs (AMD EPYC).", "PBEsol relaxation of a bulk metal in the DFT code (1 atoms): 7 s on 8 vCPUs (AMD EPYC).", "PBEsol relaxation of a clean slab, 2 runs (80 atoms): 54 to 422 s each on 16 vCPUs (AMD EPYC).", "PBEsol single point of a clean slab, with the search for lower states, in the DFT code (80 atoms): 391 s on 16 vCPUs (AMD EPYC).", "PBEsol states of a free atom in the DFT code (1 atoms): 11 s on 8 vCPUs (AMD EPYC).", "PBEsol points that settle a minimum, and its search for lower states, in the DFT code, 3 runs (81 atoms): 274 to 343 s each on 16 vCPUs (AMD EPYC).", "PBEsol points that settle a saddle, and its search for lower states, in the DFT code, 6 runs (81 atoms): 323 to 461 s each on 16 vCPUs (AMD EPYC).", "RPBE relaxation of a bulk metal in the DFT code (1 atoms): 6 s on 8 vCPUs (AMD EPYC).", "RPBE relaxation of a clean slab, 2 runs (80 atoms): 71 to 477 s each on 16 vCPUs (AMD EPYC).", "RPBE single point of a clean slab, with the search for lower states, in the DFT code (80 atoms): 417 s on 16 vCPUs (AMD EPYC).", "RPBE states of a free atom in the DFT code (1 atoms): 11 s on 8 vCPUs (AMD EPYC).", "RPBE points that settle a minimum, and its search for lower states, in the DFT code, 3 runs (81 atoms): 285 to 432 s each on 16 vCPUs (AMD EPYC).", "RPBE points that settle a saddle, and its search for lower states, in the DFT code, 6 runs (81 atoms): 389 to 499 s each on 16 vCPUs (AMD EPYC)."]}